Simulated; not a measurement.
{"formula": "RbHC4O4Cl6", "space_group": "C2/c", "property": "effective masses", "method": {"name": "r²SCAN+rVV10 without spin–orbit coupling or phonons, as the bare bands' conductivity masses, averaged over each edge's carriers at 300 K", "program": "The DFT code and BoltzTraP2 26.3.1"}, "notes": ["The layers lie in the bc plane.", "A carrier's mass is the harmonic mean over directions.", "The distance to the next band is the least at one k-point, among the states within 0.1 eV of the edge.", "Coordinates of k are in the reciprocal axes of the conventional cell.", "The remaining notes are on the crystal's structure and ground state.", "The gap in r²SCAN+rVV10 is typically 20 to 30% too narrow, by our tests."], "caution": "Some of these results are doubtful; see the notes after them.", "structure": {"cell": {"a": 20.363, "b": 6.638, "c": 8.985, "beta": 108.34}, "sites": [["Rb", "4e", 0, 0.3528, 0.25], ["H", "4a", 0, 0, 0], ["C", "8f", 0.0746, 0.1732, 0.6619], ["C", "8f", 0.1394, 0.1731, 0.8131], ["O", "8f", 0.0452, 0.0026, 0.6251], ["O", "8f", 0.0577, 0.3342, 0.5942], ["Cl", "8f", 0.1188, 0.3272, 0.9552], ["Cl", "8f", 0.162, 0.0721, 0.3922], ["Cl", "8f", 0.21, 0.2809, 0.7667]], "relaxed_in": "r²SCAN+rVV10", "starting_structure": "a calculated one from the Materials Cloud three-dimensional crystals database, as copied in the data set Massive Atomic Diversity"}, "values": {"electron_mass_mₑ": 3.2, "electron_masses_by_direction_mₑ": {"at 3° from c": 2.2, "along b": 2.9, "at 3° from the normal to the bc plane": 7.2}, "electron_mass_within_layers_mₑ": 2.5, "electron_density_of_states_mass_mₑ": 2.9, "effective_density_of_conduction_states_at_300_K_per_cm3": 1.3e+20, "conduction_bottom_at": "zone-boundary point k = (1, 0, 0)", "distance_to_the_next_conduction_band_eV": 0.03, "hole_mass_mₑ": 4.0, "hole_masses_by_direction_mₑ": {"at 13° from the normal to the ab plane": 2.0, "along b": 6.0, "at 13° from a": 15}, "hole_mass_within_layers_mₑ": 3.6, "hole_density_of_states_mass_mₑ": 4.8, "effective_density_of_valence_states_at_300_K_per_cm3": 2.6e+20, "valence_top_at": "Γ", "distance_to_the_next_valence_band_eV": 0.03}, "ground_state": {"method": "r²SCAN+rVV10", "program": "dft", "energy_above_hull_meV_per_atom": 138, "magnetic_order": "none"}, "notes_on_the_results": {"on_the_method": {"known_error": "We have no test on bands as narrow as its electrons' and holes', whose masses depend strongly on the functional, and whose real carriers often hop as small polarons."}}, "run_times": {"this_property": ["r²SCAN+rVV10 single point with band energies, 5 runs (32 atoms, 16 k-points): from 14 s (bands at 31 k-points) to 54 s (bands at 320 k-points) on 16 vCPUs (AMD EPYC), summing to 3.1 min.", "BoltzTraP2, band interpolation and Boltzmann transport (32 atoms, 13 bands, 267 irreducible k-points): 6 s on 4 vCPUs (AMD EPYC).", "Together these used 50 vCPU-minutes."]}}